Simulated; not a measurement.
{"formula": "CuNb2O6", "space_group": "P2_1/c", "property": "pair of antisites", "of": {"defect": "Cu and Nb on each other's sites", "charge": 0}, "method": {"name": "r²SCAN supercell, relaxed in a fixed cell", "program": "dft", "known_error": "It wasn't checked against measurement; in our tests larger cells changed it by up to 0.52 eV, and may change it by more where the two atoms aren't neighbours or leave their sites."}, "notes": ["Two nearby atoms of unlike elements, from among Cu and Nb, were exchanged in an antiferromagnetic supercell of 144 atoms that repeats every 11.3 Å, and all atoms were relaxed in the fixed cell.", "Only the neutral defect was calculated, though in a crystal with a gap a charged one may cost less.", "An element's sites are numbered in the order in which the structure lists them.", "The remaining notes are on the crystal's structure and ground state.", "r²SCAN can choose the wrong magnetic order, or give one to a crystal that really has none."], "caution": "The crystal's structure or ground state is in some doubt; see the notes after the results.", "structure": {"cell": {"a": 4.999, "b": 14.221, "c": 5.786, "beta": 92.35}, "sites": [["Cu", "4e", 0.2497, 0.0023, 0.1537], ["Nb", "4e", 0.2372, 0.6584, 0.2084], ["Nb", "4e", 0.2707, 0.1623, 0.6517], ["O", "4e", 0.0511, 0.5987, 0.9321], ["O", "4e", 0.073, 0.5773, 0.4068], ["O", "4e", 0.0978, 0.246, 0.3452], ["O", "4e", 0.4012, 0.7449, 0.9133], ["O", "4e", 0.4443, 0.0789, 0.8397], ["O", "4e", 0.4363, 0.0967, 0.3562]], "relaxed_in": "r²SCAN", "starting_structure": "a measured one from the Crystallography Open Database"}, "values": {"energy_to_exchange_two_nearby_atoms_eV": 1.35}, "ground_state": {"method": "r²SCAN", "program": "dft", "energy_above_hull_meV_per_atom": 2, "magnetic_order": "antiferromagnetic"}, "notes_on_the_results": {"notes": ["The cheapest pair is Cu–Nb1 (3.41 Å), whose exchange takes 1.35 eV.", "The mean distance to the atoms that were nearest to each site goes from 1.96 to 2.01 Å with Nb on Cu's site (4 O, which end at 1.82 to 2.19 Å) and from 1.93 to 2.05 Å with Cu on Nb1's site (4 O, which end at 1.97 to 2.15 Å). The distances that shorten by 0.4 Å or more, to under 3.6 Å, are 1 Nb–O from 2.40 to 1.99 Å and 1 Nb–O from 3.19 to 2.23 Å.", "The exchanged atoms' moments: Cu +0.7 μB, against +0.7 on its own site. Each is counted in a sphere whose size follows the atom's shortest bond, so part of a change can come from that. The crystal's gap in r²SCAN is 1.27 eV, and the swap leaves 1.0 electrons in it, about 0.6 eV above the valence band. Further filled levels lie up to about 0.1 eV above the valence band.", "A learned potential (PET-OMat) gave DFT its first guesses, and found no other low minimum by pushing the atoms around this pair, leaving aside any in which it goes back. Also relaxed: Cu–Nb2 (3.50 Å), 0.13 eV higher; Cu–Nb1 (3.44 Å), 0.23 eV higher; Cu–Nb2 (3.69 Å), 0.34 eV higher; Cu–Nb1 (3.46 Å), 0.54 eV higher; Cu–Nb2 (3.71 Å), 0.65 eV higher; Cu–Nb2 (3.67 Å), 0.97 eV higher.", "The remaining notes are on the crystal's structure and ground state.", "Without a U, the gap in r²SCAN of a compound with moments on an open d shell can be several times too narrow."]}, "run_times": {"this_property": ["Choice of a supercell: 1 s on 16 vCPUs (AMD EPYC).", "The learned potential PET-OMat, relaxations of a supercell with an antisite pair (144 atoms, 7 defect positions): 5.5 min on 16 vCPUs (AMD EPYC).", "r²SCAN relaxation in a fixed cell, 8 runs (144 atoms, 4 k-points, spin-polarised): from 2.4 min (6 steps) to 5.1 min (11 steps) on 16 vCPUs (AMD EPYC), summing to 28 min.", "r²SCAN single point, 25 runs (spin-polarised): from 20 s (72 atoms, 8 k-points) to 4.2 min (144 atoms, 12 k-points) on 16 vCPUs, summing to 38 min.", "Together these used 19 vCPU-hours.", "Its runs, timed or not, include those on the perfect crystal."]}}